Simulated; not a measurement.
{"formula": "CrC6O6", "space_group": "Pnma", "property": "a calculation that gave no result", "of": "relaxed structure and ground state", "method": {"name": "AM05", "program": "VASP 6.6.1", "in_general": "The crystal is relaxed with density functional theory in VASP, a plane-wave PAW code, using AM05, a GGA functional, with spin. DFT starts from a learned potential's guess (PET-MAD or PET-OMat) where that lies near the starting structure, and from the starting structure too where the guess goes far. A few collinear magnetic orders are tried wherever a moment survives, and the relaxation keeps the starting symmetry unless such an order lowers it. All this is at 0 K, for perfectly ordered crystals, without zero-point energy, spin–orbit coupling, a Hubbard U or long-range dispersion forces. VASP gives the energies, forces and stresses, and our own optimiser moves the atoms and the cell, with the stress corrected for the finite cutoff."}, "notes": ["Its times may leave out other runs that it had begun."], "structure": {"relaxed_in": null, "starting_structure": "a calculated one from the Materials Project", "before_relaxation": {"space_group": "Pnma", "cell": {"a": 11.506, "b": 10.864, "c": 6.204}, "sites": [["Cr", "4c", 0.1278, 0.25, 0.0609], ["C", "4c", 0.0393, 0.25, 0.804], ["C", "4c", 0.2177, 0.25, 0.3158], ["C", "8d", 0.0295, 0.1273, 0.1773], ["C", "8d", 0.224, 0.1256, 0.9426], ["O", "4c", 0.2726, 0.25, 0.4712], ["O", "4c", 0.4864, 0.25, 0.8535], ["O", "8d", 0.0311, 0.5528, 0.7538], ["O", "8d", 0.2192, 0.5491, 0.3697]]}}, "notes_on_the_results": {"notes": ["It was stopped before it finished."]}, "run_times": {"this_calculation": ["The learned potential PET-OMat, first guess at the structure, which DFT may not use (52 atoms): 15 s on 4 vCPUs (AMD EPYC).", "VASP, AM05 single point, 2 runs (52 atoms, spin-polarised, light settings): 2.0 h (12 k-points) and 2.3 h (8 k-points) on 32 vCPUs (AMD EPYC).", "The learned potential PET-OMat, finite-difference Hessian to precondition DFT's relaxation, 2 runs (52 atoms): 16 to 18 s each on 4 vCPUs (AMD EPYC).", "VASP, AM05 relaxation, unfinished, 2 runs (52 atoms): 10 h (8 k-points) and 10 h (4 k-points) on 32 vCPUs.", "Together these used 775 vCPU-hours."]}}